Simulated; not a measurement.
{"formula": "Y6RhIn2", "space_group": "P-62m", "property": "plasma frequency and Fermi velocity", "method": {"name": "r²SCAN", "program": "The DFT code and BoltzTraP2 26.3.1", "known_error": "In our tests on 28 metals, its plasma frequencies missed the measured ones by 13% in the median and were mostly too high, most of all in the magnets Fe and FeSn, at 1.7 and 2.6 times the measured."}, "notes": ["BoltzTraP2 interpolated the bands from 90 irreducible k-points. The sums over the Fermi surface are at 300 K, without spin–orbit coupling. The plasma frequency is Drude's, unscreened. All electrons are taken to have one mean free path λ, which isn't calculated. Correlations that make electrons heavier are left out.", "These are the figures of the magnetic order that is given, and can change much with that order.", "The remaining notes are on the crystal's structure and ground state.", "r²SCAN can give a metal moments that are too large, or that the real one lacks, and can choose the wrong order."], "structure": {"cell": {"a": 8.709, "c": 3.842}, "sites": [["Y", "3f", 0.4015, 0, 0], ["Y", "3g", 0.7599, 0, 0.5], ["Rh", "1a", 0, 0, 0], ["In", "2d", "1/3", "2/3", 0.5]], "relaxed_in": "r²SCAN", "starting_structure": "a calculated one from the Alexandria database"}, "values": {"plasma_frequency_eV": 2.56, "rms_fermi_velocity_1e5_m_per_s": 2.87, "resistivity_times_mean_free_path_1e-16_ohm_m2": 25.5, "lowest_plasma_frequency_eV": 1.58, "highest_plasma_frequency_eV": 3.83, "resistivity_times_mean_free_path_along_best_axis_1e-16_ohm_m2": 13.1, "resistivity_times_mean_free_path_along_worst_axis_1e-16_ohm_m2": 48.7, "spin_polarisation_of_current_percent": 11}, "ground_state": {"method": "r²SCAN", "program": "dft", "energy_above_hull_meV_per_atom": 32, "magnetic_order": "ferromagnetic"}, "notes_on_the_results": {"notes": ["The plasma frequency is 1.58 eV in the ab plane and 3.83 along c, with a root mean square of 2.56.", "The resistivity times λ is 48.7 × 10⁻¹⁶ Ω m² in the ab plane and 13.1 along c, with a harmonic mean of 25.5.", "The mean plasma frequency is 1.91 eV for the majority spin and 1.71 eV for the minority spin, which add in squares. In these sums the two spins have 0.65 and 0.20 states per eV and atom, with root-mean-square velocities of 2.45 and 3.95 × 10⁵ m/s. With one relaxation time, the current's spin polarisation is 11%, in favour of the majority spin."]}, "run_times": {"this_property": ["r²SCAN single point with band energies, 3 runs (9 atoms, 468 k-points, spin-polarised): from 27 s (bands at 42 k-points) to 54 s (bands at 320 k-points) on 16 vCPUs (AMD EPYC), summing to 1.9 min.", "BoltzTraP2, band interpolation and Boltzmann transport, 2 runs (9 atoms): 4 s (15 bands, 42 irreducible k-points) and 5 s (16 bands, 90 irreducible k-points) on 4 vCPUs (AMD EPYC).", "Together these used 31 vCPU-minutes."]}}